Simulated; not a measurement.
{"formula": "Sr2Pd4AuGe3", "space_group": "P-4m2", "property": "optical response and colour of a metal", "method": {"name": "r²SCAN", "program": "dft", "known_error": "In our tests on 21 metals, its reflectance near 633 nm missed the measured one by 4 percentage points in the median, but by 19 to 28 in copper, TiN and AuAl₂, and in an earlier test by 38 in VN."}, "notes": ["The spectrum is that of independent particles, without local fields or spin–orbit coupling. The free electrons' damping isn't calculated, but taken as 0.1 eV. The transitions between bands are smeared by 0.1 eV, and their lifetimes, which would smooth peaks and dips, are left out.", "A reflectance is a flat surface's at normal incidence, and the colour is that of its mirror reflection in daylight. They and ε are means over polarisations. The film is free-standing and has that mean ε, and the sunlight is AM1.5G. The sphere is far smaller than the wavelength, and a value for a range is a mean over photon energy.", "The lowest plasmon is taken as the first energy at which ε₁ rises through zero with an ε₂ under 2, or under 5 if that zero is sharp. The strongest peak of energy loss can lie far higher. Over 8 eV ε₁ often grazes zero, so the plasmon can be many eV wide, and another zero could have counted. Its energy hasn't been tested against measurement."], "values": {"unscreened_plasma_energy_of_free_electrons_eV": 4.82, "least_unscreened_plasma_energy_over_polarisations_eV": 3.42, "polarisation_of_plasmon_and_onset": "across c", "lowest_plasmon_eV": 12.52, "interband_onset_eV": null, "reflectance_percent": {"450 nm": 46, "550 nm": 56, "633 nm": 64, "650 nm": 66}, "permittivity_at_633_nm": {"ε1": -8.4, "ε2": 9.9}, "interband_ε2": {"0.5 eV": 68, "0.75 eV": 46, "1 eV": 32, "1.25 eV": 21, "1.5 eV": 17, "2 eV": 9.3, "3 eV": 6.5, "5 eV": 5.5}, "plasmonic_quality_−ε1/ε2_at_633_nm": 0.85, "colour_CIELAB": {"L*": 80, "a*": 3, "b*": 10, "C*": 11}, "sunlight_absorbed_by_an_opaque_piece_percent": 35, "daylight_through_a_10_nm_film_percent": 42, "width_of_hyperbolic_range_eV": 0.0, "absorption_of_a_small_sphere_in_water_um2_per_um3": {"400 to 700 nm": 31, "700 to 1350 nm": 5.3}, "mean_interband_ε2_from_800_to_2500_nm": 34}, "structure": {"cell": {"a": 4.418, "c": 10.331}, "sites": [["Sr", "2g", 0, 0.5, 0.2548], ["Pd", "1a", 0, 0, 0], ["Pd", "1b", 0.5, 0.5, 0], ["Pd", "2g", 0, 0.5, 0.6457], ["Au", "1c", 0.5, 0.5, 0.5], ["Ge", "1d", 0, 0, 0.5], ["Ge", "2g", 0, 0.5, 0.8825]], "relaxed_in": "r²SCAN", "starting_structure": "a calculated one from the Alexandria database"}, "ground_state": {"method": "r²SCAN", "program": "dft", "energy_above_hull_meV_per_atom": 51, "magnetic_order": "none"}, "notes_on_the_results": {"notes": ["The free electrons' plasma energy is 4.82 eV (5.4 across c and 3.4 along c). The plasmon is given for light polarised across c, where the crystal conducts best. That polarisation's ε₁ first rises through zero at 3.99 eV, but with an ε₂ of 5.4 that is too damped to count as a plasmon. The lowest zero that is sharp, or has little loss, is the plasmon at 12.52 eV.", "For light polarised across c, the ε₂ of the transitions between bands is already over 1 at 0.3 eV, the lowest energy that is looked at, so no onset is given. A clear window, in which it stays under 1 just above the plasmon, is looked for only where the plasmon lies under 5 eV.", "At 633 nm, depending on the polarisation, it reflects 63% across c and 66% along c, a contrast of 3 points.", "The absorption of a small sphere of it in water has no strong, clear peak between 0.5 and 5 eV. The sphere's plasmon needs ε₁ near −3.5 and a small ε₂.", "From 5.58 eV to 6.23 eV, ε₁ is negative for one polarisation and positive for another, and that is the widest of several such stretches. But to count as hyperbolic it has to be larger in size than ε₂ in both, and no such range is 0.05 eV wide. Within that stretch it comes nearest at 6.12 eV, where ε is 0.20 + 4.6i across c and −0.26 + 4.5i along c."]}, "run_times": {"this_property": ["r²SCAN single point with independent-particle optics (10 atoms, 294 k-points, 147-point k-mesh for the optics, 170 bands, k·p interpolation between the k-points): 1.8 min on 4 vCPUs (Intel Xeon)."]}}